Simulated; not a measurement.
{"formula": "RhPdP", "space_group": "Pnma", "property": "surface energy and work function", "of": {"face": "(0 0 1)", "termination": "Pd, with P at 0.25 Å beneath it as cut"}, "method": {"name": "r²SCAN on a slab", "program": "dft", "known_error": "In our r²SCAN tests, work functions were 0.2 eV too low on average and up to 0.7 (37 faces of 16 crystals), and five elements' mean surface energies within 21% of measurement; compounds' are untested."}, "notes": ["The surface stress is rough: in our test on one face of a metal, it went from 0.8 to 1.9 N/m with the mesh and the thickness.", "The cut breaks 24.8 Rh–Pd (2.86 to 2.99 Å), 16.6 Pd–P (2.72 Å) and 8.3 Rh–P (2.27 Å) bonds per nm², for the two new faces together.", "The slab is bare and stoichiometric. A learned potential (PET-OMat) chose its cut and starting positions, from which r²SCAN relaxed it. A reconstruction may have been missed, and no other thickness was tried."], "caution": "The crystal's structure or ground state is in some doubt; see the notes after the results.", "structure": {"cell": {"a": 6.507, "b": 3.712, "c": 6.85}, "sites": [["Rh", "4c", 0.1383, 0.25, 0.0793], ["Pd", "4c", 0.0398, 0.25, 0.6529], ["P", "4c", 0.2745, 0.25, 0.3836]], "relaxed_in": "r²SCAN", "starting_structure": "a guess, made by putting other elements into another crystal's structure, and relaxing or resizing it with learned potentials", "slab": {"atoms": 24, "thickness_A": 13.7, "surface_cell": {"a": 3.71, "b": 6.51, "gamma": 90.0}}}, "values": {"surface_energy_J_per_m2": 1.47, "work_function_eV": 4.74, "tensile_surface_stress_averaged_over_directions_N_per_m": 1.4, "outer_atoms_move_out_from_slab_middle_A": {"Pd": -0.13}}, "ground_state": {"method": "r²SCAN", "program": "dft", "energy_above_hull_meV_per_atom": 0, "magnetic_order": "none"}, "notes_on_the_results": {"notes": ["The remaining notes are on the crystal's structure and ground state.", "Learned potentials relaxed some other structures of this formula and put them higher, and DFT didn't calculate them, so one may still be lower."]}, "run_times": {"this_property": ["The learned potential PET-OMat, first guess at the structure, which DFT may not use (12 atoms): 7 s on 4 vCPUs (AMD EPYC).", "The learned potential PET-OMat, screening and relaxations of candidate slabs, 4 runs (at most 112 atoms): from 48 s (1 face) to 4.1 min (13 faces) on 16 vCPUs, summing to 6.5 min.", "r²SCAN relaxation in a fixed cell, 3 runs (cell with vacuum): from 22 s (24 atoms, 60 k-points, 4 steps) to 28 s (24 atoms, 60 k-points, 6 steps) on 16 vCPUs (AMD EPYC), summing to 76 s.", "r²SCAN single point, 6 runs: from 10 s (12 atoms, 1,350 k-points) to 29 s (36 atoms, 90 k-points, cell with vacuum) on 16 vCPUs (AMD EPYC), summing to 1.7 min.", "Together these used 2.5 vCPU-hours.", "These runs were for 3 cuts of its faces together."]}}